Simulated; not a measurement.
{"formula": "NaSr4B3N6", "space_group": "Im-3m", "property": "electronic permittivity and Born charges", "method": {"name": "HSE06 perturbation theory, with the ions held, on the structure from r²SCAN", "program": "dft", "known_error": "In our tests of HSE06 on 19 crystals without moments, the electronic permittivity was typically 2% from the measured one, and at worst 35% too low."}, "notes": ["The indices and the reflectance, at normal incidence, hold well below the gap and above the vibrations, and the polarisability is by Clausius and Mossotti's relation.", "Tensors have x along a and y in the plane of a and b, and a Born tensor is that of the atom at its site's listed position, with a row for each direction of the field.", "The structure's stability wasn't tested in HSE06.", "The remaining notes are on the crystal's structure and ground state.", "The gap in r²SCAN is typically 20 to 30% too narrow, by our tests."], "structure": {"cell": {"a": 7.536}, "sites": [["Na", "2a", 0, 0, 0], ["Sr", "8c", 0.25, 0.25, 0.25], ["B", "6b", 0, 0.5, 0.5], ["N", "12e", 0.3222, 0, 0]], "relaxed_in": "r²SCAN", "starting_structure": "a measured one from the Crystallography Open Database"}, "values": {"electronic_permittivity": 3.7, "refractive_index": 1.92, "principal_refractive_indices": [1.922, 1.922, 1.922], "birefringence": 0.0, "reflectance_below_the_gap": 0.1, "electronic_polarisability_Å3_per_formula_unit": 24.2, "electronic_permittivity_tensor": [[3.7, 0, 0], [0, 3.7, 0], [0, 0, 3.7]], "born_charges_e": [{"site": "Na", "mean": 1.21}, {"site": "Sr", "mean": 2.43, "tensor": [[2.43, -0.08, -0.08], [-0.08, 2.43, -0.08], [-0.08, -0.08, 2.43]]}, {"site": "B", "mean": 0.81, "tensor": [[3.15, 0, 0], [0, -0.36, 0], [0, 0, -0.36]]}, {"site": "N", "mean": -2.23, "tensor": [[-2.97, 0, 0], [0, -1.86, 0], [0, 0, -1.86]]}]}, "ground_state": {"method": "r²SCAN", "program": "dft", "energy_above_hull_meV_per_atom": 0, "magnetic_order": "none"}, "run_times": {"this_property": ["HSE06 single point (14 atoms, 3×3×3 k-mesh): 9 s on 16 vCPUs (AMD EPYC).", "HSE06 DFPT permittivity and Born charges with their ground state (14 atoms, 3×3×3 k-mesh, further k-points of its own for the field's response): 36 s on 16 vCPUs (AMD EPYC).", "Together these used 12 vCPU-minutes."]}}